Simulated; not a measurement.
{"formula": "Bi2MgRuO6", "space_group": "P2_1/c", "property": "relaxed structure and formation energy", "method": {"name": "r²SCAN", "program": "dft", "known_error": "On oxides and halides in our tests, it missed measured formation enthalpies by 0.07 eV per atom and volumes by 1% on average. Its competing phases and elements may have used one too. Put on one zero, their energies agreed within 0.13 meV per atom in nine of ten, but about one magnetic run in fifty ended in another state."}, "notes": ["A learned potential took the relaxation's first steps, and DFT finished it. No distortion of lower symmetry was looked for, except any that an order of spins or orbitals brings, so the crystal may be unstable against one.", "The values with spin–orbit coupling rest on a further run, with no atom moved and the spins started along c. All the others leave it out. In our tests on four compounds of Pb, formation energies lay 0.12 eV per atom below measured enthalpies on average without the coupling, and 0.03 below with it.", "The hull is built from a list of measured and predicted phases of these elements, in the same method. Most of those were relaxed by a learned potential and then loosely by DFT, which in a few left the potential's cell as it was.", "In our tests the cohesive energies of 22 transition metals missed by 0.4 eV per atom on average, and a compound carries its elements' errors in proportion.", "Without spin–orbit coupling, which lowers free atoms of Tl, Pb, Bi and Po, the cohesive energy is too high.", "A label such as O1 counts that element's sites, in the structure's order.", "Our list of phases has no other structure of this formula, so none was compared.", "Its gap is called direct or indirect in the zone of the magnetic cell, which is twice as large as the crystal's primitive cell and folds its bands.", "The magnetic orders were compared without spin–orbit coupling, which is strong on Ru, and can change which is lowest.", "r²SCAN can choose the wrong magnetic order, or give one to a crystal that really has none."], "caution": "Some of these results are doubtful; see the notes after them.", "structure": {"cell": {"a": 5.468, "b": 5.739, "c": 9.504, "beta": 123.51}, "sites": [["Bi", "4e", 0.2276, 0.0661, 0.7281], ["Mg", "2a", 0, 0, 0], ["Ru", "2d", 0.5, 0, 0.5], ["O", "4e", 0.1582, 0.0337, 0.2541], ["O", "4e", 0.1995, 0.6807, 0.0216], ["O", "4e", 0.3568, 0.223, 0.0517]], "relaxed_in": "r²SCAN", "before_relaxation": {"source": "a calculated one from the Alexandria database", "space_group": "P2_1/c", "cell": {"a": 5.519, "b": 5.801, "c": 9.578, "beta": 123.88}, "sites": [["Bi", "4e", 0.2356, 0.0645, 0.7314], ["Mg", "2a", 0, 0, 0], ["Ru", "2d", 0.5, 0, 0.5], ["O", "4e", 0.1536, 0.0351, 0.2542], ["O", "4e", 0.2049, 0.6807, 0.0264], ["O", "4e", 0.3646, 0.2186, 0.0561]]}}, "values": {"formation_energy_eV_per_atom": -1.571, "energy_above_hull_meV_per_atom": 24, "cohesive_energy_eV_per_atom": 4.53, "band_gap_eV": 0.83, "gap_is_direct": false, "least_direct_gap_eV": 0.85, "density_g_per_cm3": 8.54, "volume_Å3_per_atom": 12.43, "magnetic_order": "antiferromagnetic", "kind_of_order_is_decided_in_this_method": true, "net_moment_μB_per_formula_unit": 0.0, "formation_energy_with_spin_orbit_eV_per_atom": -1.479, "band_gap_with_spin_orbit_eV": 0.81, "dimensions_of_bonding": 3, "is_polar": false, "nearest_neighbours_Å": {"Ru–O": 1.95, "Mg–O": 2.08, "Bi–O": 2.28}, "neighbours": {"Bi": "7 O at 2.28 to 2.89 Å [1 more O at 3.06 Å]", "Mg": "6 O (4 at 2.08 and 2 at 2.15 Å) [MgO₆ octahedron, angles 82 to 98°]", "Ru": "6 O (2 at 1.95, 2 at 2.04 and 2 at 2.05 Å) [RuO₆ octahedron, angles 83 to 97°]", "O1": "1 Ru at 2.04 Å, 1 Mg at 2.08 Å and 2 Bi at 2.28 and 2.36 Å", "O2": "1 Ru at 2.05 Å, 1 Mg at 2.08 Å and 2 Bi at 2.32 and 2.36 Å", "O3": "1 Ru at 1.95 Å, 1 Mg at 2.15 Å and 3 Bi (1 at 2.47, 1 at 2.65 and 1 at 2.89 Å)"}, "shortest_distances_of_other_pairs_Å": {"Bi–Mg": 3.08, "Bi–Ru": 3.26, "Bi–Bi": 3.69, "Mg–Ru": 3.96}, "lowest_mixture_of_other_formulas": [{"formula": "Bi2O3", "space_group": "P2_1/c", "share_of_atoms": 0.5, "formation_energy_eV_per_atom": -1.284, "structure_is_from": "the Materials Project"}, {"formula": "RuO2", "space_group": "P4_2/mnm", "share_of_atoms": 0.3, "formation_energy_eV_per_atom": -1.193, "structure_is_from": "the Materials Project"}, {"formula": "MgO", "space_group": "Fm-3m", "share_of_atoms": 0.2, "formation_energy_eV_per_atom": -2.973, "structure_is_from": "the Materials Project"}], "energy_above_that_mixture_meV_per_atom": 24}, "notes_on_the_results": {"notes": ["One compound that might be among its lowest competing phases, Bi₁₅Ru₁₆O₅₅ (from the Materials Project, space group Cm, with 172 atoms in its primitive cell), went uncalculated, so the energy above the hull may be too low.", "Through its 7 O, Bi shares a face with 1 Mg, edges with 2 Bi, 1 Mg and 3 Ru, and corners with 6 Bi, 2 Mg and 1 Ru. Through its 6 O, Mg shares faces with 2 Bi, edges with 2 Bi, and corners with 4 Bi and 6 Ru. Through its 6 O, Ru shares edges with 6 Bi, and corners with 2 Bi and 6 Mg.", "The formation energy is relative to rhombohedral Bi, hcp Mg, hcp Ru and O₂ molecules.", "Spin–orbit coupling changes the gap by at most a third, and on average narrows the direct gaps by under a third of the least one, so the bands are taken not to be inverted by it. Its band edges weren't searched for again with spin–orbit coupling, so its gap with that may be too wide.", "Without a U, the gap in r²SCAN of a compound with moments on an open d shell can be several times too narrow."]}, "run_times": {"relaxation_and_ground_state": ["The learned potential PET-MAD, first guess at the structure, which DFT may not use (20 atoms): 19 s on 4 vCPUs (AMD EPYC).", "r²SCAN single point, 2 runs (20 atoms): 15 s (72 k-points, light settings) and 16 s (36 k-points, spin-polarised) on 4 vCPUs (AMD EPYC).", "r²SCAN single point, 15 runs (spin-polarised): from 11 s (20 atoms, 72 k-points, light settings) to 31 s (40 atoms, 80 k-points) on 16 vCPUs (AMD EPYC), summing to 4.6 min.", "r²SCAN relaxation (20 atoms, 72 k-points, spin-polarised, 10 steps): 28 s on 16 vCPUs (AMD EPYC).", "r²SCAN single point with band energies, 4 runs (40 atoms, spin-polarised): from 30 s (32 k-points, bands at 15 k-points) to 80 s (80 k-points, bands at 108 k-points) on 16 vCPUs (AMD EPYC), summing to 3.4 min.", "r²SCAN+SOC single point with band energies (40 atoms, 32 k-points, bands at 15 k-points): 9.6 min on 16 vCPUs (AMD EPYC).", "Together these used 4.9 vCPU-hours."]}}